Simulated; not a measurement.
{"material": "amorphous La₀.₇Lu₀.₃O₁.₅ on 4H-SiC", "family": "amorphous insulators on GaN and silicon carbide", "design": {"channel": "4H-SiC", "host": "La", "guest": "Lu", "share": 0.3, "nitrogen": 0}, "what": "one periodic stack of amorphous La₀.₇Lu₀.₃O₁.₅ and 4H-SiC(0001), with two interfaces", "formula": "La24Lu10C120H24O63Si120", "method": "Quenched from the melt with the learned potential PET-MAD, and partly relaxed in r²SCAN with the channel's inner planes held. The barriers use this stack's line-up, HSE06 edges for the channel, and dielectric-dependent PBE0 edges for the vibrating glass. The channel is two mirrored halves, whose backs are capped with hydrogen and face each other across a gap.", "check_against_measurements": {"summary": "Barriers for holes were compared with 18 photoemission values from three groups, mostly of simple oxides on GaN. A change of insulator within one group's values was 0.63 eV off, against 1.03 eV for predicting no change, but among the metal oxides alone it was hardly better than predicting no change. Barriers for electrons failed the same check (1.6 eV off, no better than no change), and oxynitrides, the interface's own dipole and the other properties are unchecked.", "properties": {"barrier for holes": {"bar": "missed, with an error in a change of 0.63 eV, where 0.5 was allowed and predicting no change gives 1.03", "least_change_taken_as_resolved": "0.65 eV"}}, "failed": {"barrier for electrons": "an error in a change of 1.63 eV, against a bar of 0.50 and 1.60 for predicting no change"}}, "known_limit": "Against 12 measured cases on GaN and SiC, ten of this method's conduction edges were within about 0.8 eV, as often high as low. MgO's was about 3 eV too low, and that of an oxide of Al and Ti 1.5 eV too high. So a change in the barrier for electrons between insulators was no better than predicting none.", "caveats": ["By our own rule, a cell is partly crystallised if its cations' strongest Bragg peak is over half a perfect crystal's. Glassy ones have 0.15 to 0.4 of it, and some lie between.", "The hybrid's gaps of these glasses can miss those of real films by about 2 eV either way. Silica's is 9.9 eV against a measured 8.9 (Afanas'ev and Stesmans, 2000), and MgO's barriers on GaN are 2.3 eV for holes and 0.1 for electrons, against a measured 1.2 and 2.8 (Supardan and colleagues, 2019)."], "quench_ps": 13.8, "partly_crystallised": false, "strongest_bragg_peak_of_the_cations": 0.426, "barriers_ev": {"electrons": 0.5, "holes": 1.561}, "r2scan_gap_at_one_k_point_ev": 1.368, "largest_force_left_ev_angstrom": 0.146, "structure_from_learned_potential": {"lattice_angstrom": [[9.228, 5.328, 0.0], [-9.228, 5.328, 0.0], [0.0, 0.0, 45.743]], "sites_fractional": [["Si", 0.0002, 0.5032, 0.6009], ["Si", 0.1683, 0.8421, 0.599], ["Si", 0.9977, 0.0018, 0.5983], ["Si", 0.1664, 0.3357, 0.5998], ["Si", 0.3338, 0.6738, 0.6], ["Si", 0.3342, 0.1694, 0.5967], ["Si", 0.4976, 0.5014, 0.6005], ["Si", 0.6616, 0.8346, 0.5982], ["Si", 0.5004, 0.0096, 0.5982], ["Si", 0.6704, 0.3351, 0.6005], ["Si", 0.8316, 0.6669, 0.6005], ["Si", 0.832, 0.1661, 0.5997], ["C", 0.1661, 0.6709, 0.5863], ["C", 0.3329, 0.0039, 0.5838], ["C", 0.1654, 0.1694, 0.585], ["C", 0.333, 0.5042, 0.5863], ["C", 0.4976, 0.8382, 0.5849], ["C", 0.5028, 0.3376, 0.5859], ["C", 0.6647, 0.667, 0.586], ["C", 0.831, 0.0001, 0.5849], ["C", 0.6692, 0.1711, 0.5849], ["C", 0.8345, 0.5028, 0.586], ["C", 0.9974, 0.8343, 0.5855], ["C", 0.9999, 0.3357, 0.5862], ["Si", 0.1664, 0.6671, 0.5447], ["Si", 0.3332, 0.0006, 0.5433], ["Si", 0.1667, 0.1671, 0.5438], ["Si", 0.3333, 0.5009, 0.5446], ["Si", 0.4993, 0.834, 0.544], ["Si", 0.5006, 0.334, 0.5444], ["Si", 0.6663, 0.6663, 0.5445], ["Si", 0.8328, 0.0, 0.544], ["Si", 0.6675, 0.1678, 0.5441], ["Si", 0.8337, 0.5004, 0.5447], ["Si", 0.999, 0.8329, 0.5443], ["Si", 0.9998, 0.3339, 0.5447], ["C", 0.1667, 0.5, 0.5304], ["C", 0.3333, 0.8333, 0.5304], ["C", 0.1667, 1.0, 0.5304], ["C", 0.3333, 0.3333, 0.5304], ["C", 0.5, 0.6667, 0.5304], ["C", 0.5, 0.1667, 0.5304], ["C", 0.6667, 0.5, 0.5304], ["C", 0.8333, 0.8333, 0.5304], ["C", 0.6667, 1.0, 0.5304], ["C", 0.8333, 0.3333, 0.5304], ["C", 0.0, 0.6667, 0.5304], ["C", 0.0, 0.1667, 0.5304], ["Si", 0.1667, 0.5, 0.489], ["Si", 0.3333, 0.8333, 0.489], ["Si", 0.1667, 1.0, 0.489], ["Si", 0.3333, 0.3333, 0.489], ["Si", 0.5, 0.6667, 0.489], ["Si", 0.5, 0.1667, 0.489], ["Si", 0.6667, 0.5, 0.489], ["Si", 0.8333, 0.8333, 0.489], ["Si", 0.6667, 1.0, 0.489], ["Si", 0.8333, 0.3333, 0.489], ["Si", 0.0, 0.6667, 0.489], ["Si", 0.0, 0.1667, 0.489], ["C", 0.1667, 0.6667, 0.4752], ["C", 0.3333, 0.0, 0.4752], ["C", 0.1667, 0.1667, 0.4752], ["C", 0.3333, 0.5, 0.4752], ["C", 0.5, 0.8333, 0.4752], ["C", 0.5, 0.3333, 0.4752], ["C", 0.6667, 0.6667, 0.4752], ["C", 0.8333, 0.0, 0.4752], ["C", 0.6667, 0.1667, 0.4752], ["C", 0.8333, 0.5, 0.4752], ["C", 0.0, 0.8333, 0.4752], ["C", 0.0, 0.3333, 0.4752], ["Si", 0.1667, 0.6667, 0.434], ["Si", 0.3333, 0.0, 0.434], ["Si", 0.1667, 0.1667, 0.434], ["Si", 0.3333, 0.5, 0.434], ["Si", 0.5, 0.8333, 0.434], ["Si", 0.5, 0.3333, 0.434], ["Si", 0.6667, 0.6667, 0.434], ["Si", 0.8333, 0.0, 0.434], ["Si", 0.6667, 0.1667, 0.434], ["Si", 0.8333, 0.5, 0.434], ["Si", 0.0, 0.8333, 0.434], ["Si", 0.0, 0.3333, 0.434], ["C", 1.0, 0.5, 0.4203], ["C", 0.1667, 0.8333, 0.4203], ["C", 0.0, 0.0, 0.4203], ["C", 0.1667, 0.3333, 0.4203], ["C", 0.3333, 0.6667, 0.4203], ["C", 0.3333, 0.1667, 0.4203], ["C", 0.5, 0.5, 0.4203], ["C", 0.6667, 0.8333, 0.4203], ["C", 0.5, 1.0, 0.4203], ["C", 0.6667, 0.3333, 0.4203], ["C", 0.8333, 0.6667, 0.4203], ["C", 0.8333, 0.1667, 0.4203], ["Si", 1.0, 0.5, 0.3789], ["Si", 0.1667, 0.8333, 0.3789], ["Si", 0.0, 0.0, 0.3789], ["Si", 0.1667, 0.3333, 0.3789], ["Si", 0.3333, 0.6667, 0.3789], ["Si", 0.3333, 0.1667, 0.3789], ["Si", 0.5, 0.5, 0.3789], ["Si", 0.6667, 0.8333, 0.3789], ["Si", 0.5, 1.0, 0.3789], ["Si", 0.6667, 0.3333, 0.3789], ["Si", 0.8333, 0.6667, 0.3789], ["Si", 0.8333, 0.1667, 0.3789], ["C", 0.1667, 0.6667, 0.3651], ["C", 0.3333, 0.0, 0.3651], ["C", 0.1667, 0.1667, 0.3651], ["C", 0.3333, 0.5, 0.3651], ["C", 0.5, 0.8333, 0.3651], ["C", 0.5, 0.3333, 0.3651], ["C", 0.6667, 0.6667, 0.3651], ["C", 0.8333, 0.0, 0.3651], ["C", 0.6667, 0.1667, 0.3651], ["C", 0.8333, 0.5, 0.3651], ["C", 0.0, 0.8333, 0.3651], ["C", 0.0, 0.3333, 0.3651], ["H", 0.1667, 0.6667, 0.3417], ["H", 0.3333, 0.0, 0.3417], ["H", 0.1667, 0.1667, 0.3417], ["H", 0.3333, 0.5, 0.3417], ["H", 0.5, 0.8333, 0.3417], ["H", 0.5, 0.3333, 0.3417], ["H", 0.6667, 0.6667, 0.3417], ["H", 0.8333, 0.0, 0.3417], ["H", 0.6667, 0.1667, 0.3417], ["H", 0.8333, 0.5, 0.3417], ["H", 0.0, 0.8333, 0.3417], ["H", 0.0, 0.3333, 0.3417], ["Si", 0.9957, 0.5009, 0.9983], ["Si", 0.1687, 0.8405, 0.999], ["Si", 0.0026, 0.0084, 0.9999], ["Si", 0.1655, 0.3353, 0.999], ["Si", 0.331, 0.6668, 0.9991], ["Si", 0.3376, 0.1688, 0.9995], ["Si", 0.5018, 0.5029, 0.9973], ["Si", 0.6688, 0.8376, 0.999], ["Si", 0.5029, 0.9988, 0.0001], ["Si", 0.6672, 0.333, 0.9984], ["Si", 0.8368, 0.6738, 0.9989], ["Si", 0.8342, 0.1707, 0.0095], ["C", 0.164, 0.6687, 0.0125], ["C", 0.3366, 0.0018, 0.0135], ["C", 0.17, 0.1709, 0.0135], ["C", 0.3338, 0.5011, 0.0126], ["C", 0.5002, 0.832, 0.0136], ["C", 0.5029, 0.3369, 0.0127], ["C", 0.6678, 0.6701, 0.0124], ["C", 0.834, 0.0019, 0.0149], ["C", 0.6653, 0.1682, 0.0148], ["C", 0.832, 0.5023, 0.0127], ["C", 0.0025, 0.84, 0.0132], ["C", 0.0021, 0.3391, 0.0143], ["Si", 0.1659, 0.6672, 0.0543], ["Si", 0.3335, 0.9999, 0.0548], ["Si", 0.1678, 0.1675, 0.0547], ["Si", 0.334, 0.5001, 0.0543], ["Si", 0.4996, 0.8323, 0.0548], ["Si", 0.5007, 0.3346, 0.0543], ["Si", 0.6662, 0.6667, 0.0543], ["Si", 0.8332, 0.9992, 0.0561], ["Si", 0.6656, 0.1671, 0.0561], ["Si", 0.8329, 0.5008, 0.0544], ["Si", 0.0007, 0.8345, 0.0547], ["Si", 0.0012, 0.3353, 0.0559], ["C", 0.1667, 0.5, 0.0687], ["C", 0.3333, 0.8333, 0.0687], ["C", 0.1667, 1.0, 0.0687], ["C", 0.3333, 0.3333, 0.0687], ["C", 0.5, 0.6667, 0.0687], ["C", 0.5, 0.1667, 0.0687], ["C", 0.6667, 0.5, 0.0687], ["C", 0.8333, 0.8333, 0.0687], ["C", 0.6667, 1.0, 0.0687], ["C", 0.8333, 0.3333, 0.0687], ["C", 0.0, 0.6667, 0.0687], ["C", 0.0, 0.1667, 0.0687], ["Si", 0.1667, 0.5, 0.1101], ["Si", 0.3333, 0.8333, 0.1101], ["Si", 0.1667, 1.0, 0.1101], ["Si", 0.3333, 0.3333, 0.1101], ["Si", 0.5, 0.6667, 0.1101], ["Si", 0.5, 0.1667, 0.1101], ["Si", 0.6667, 0.5, 0.1101], ["Si", 0.8333, 0.8333, 0.1101], ["Si", 0.6667, 1.0, 0.1101], ["Si", 0.8333, 0.3333, 0.1101], ["Si", 0.0, 0.6667, 0.1101], ["Si", 0.0, 0.1667, 0.1101], ["C", 0.1667, 0.6667, 0.1239], ["C", 0.3333, 0.0, 0.1239], ["C", 0.1667, 0.1667, 0.1239], ["C", 0.3333, 0.5, 0.1239], ["C", 0.5, 0.8333, 0.1239], ["C", 0.5, 0.3333, 0.1239], ["C", 0.6667, 0.6667, 0.1239], ["C", 0.8333, 0.0, 0.1239], ["C", 0.6667, 0.1667, 0.1239], ["C", 0.8333, 0.5, 0.1239], ["C", 0.0, 0.8333, 0.1239], ["C", 0.0, 0.3333, 0.1239], ["Si", 0.1667, 0.6667, 0.1651], ["Si", 0.3333, 0.0, 0.1651], ["Si", 0.1667, 0.1667, 0.1651], ["Si", 0.3333, 0.5, 0.1651], ["Si", 0.5, 0.8333, 0.1651], ["Si", 0.5, 0.3333, 0.1651], ["Si", 0.6667, 0.6667, 0.1651], ["Si", 0.8333, 0.0, 0.1651], ["Si", 0.6667, 0.1667, 0.1651], ["Si", 0.8333, 0.5, 0.1651], ["Si", 0.0, 0.8333, 0.1651], ["Si", 0.0, 0.3333, 0.1651], ["C", 1.0, 0.5, 0.1788], ["C", 0.1667, 0.8333, 0.1788], ["C", 0.0, 0.0, 0.1788], ["C", 0.1667, 0.3333, 0.1788], ["C", 0.3333, 0.6667, 0.1788], ["C", 0.3333, 0.1667, 0.1788], ["C", 0.5, 0.5, 0.1788], ["C", 0.6667, 0.8333, 0.1788], ["C", 0.5, 1.0, 0.1788], ["C", 0.6667, 0.3333, 0.1788], ["C", 0.8333, 0.6667, 0.1788], ["C", 0.8333, 0.1667, 0.1788], ["Si", 1.0, 0.5, 0.2202], ["Si", 0.1667, 0.8333, 0.2202], ["Si", 0.0, 0.0, 0.2202], ["Si", 0.1667, 0.3333, 0.2202], ["Si", 0.3333, 0.6667, 0.2202], ["Si", 0.3333, 0.1667, 0.2202], ["Si", 0.5, 0.5, 0.2202], ["Si", 0.6667, 0.8333, 0.2202], ["Si", 0.5, 1.0, 0.2202], ["Si", 0.6667, 0.3333, 0.2202], ["Si", 0.8333, 0.6667, 0.2202], ["Si", 0.8333, 0.1667, 0.2202], ["C", 0.1667, 0.6667, 0.234], ["C", 0.3333, 0.0, 0.234], ["C", 0.1667, 0.1667, 0.234], ["C", 0.3333, 0.5, 0.234], ["C", 0.5, 0.8333, 0.234], ["C", 0.5, 0.3333, 0.234], ["C", 0.6667, 0.6667, 0.234], ["C", 0.8333, 0.0, 0.234], ["C", 0.6667, 0.1667, 0.234], ["C", 0.8333, 0.5, 0.234], ["C", 0.0, 0.8333, 0.234], ["C", 0.0, 0.3333, 0.234], ["H", 0.1667, 0.6667, 0.2574], ["H", 0.3333, 0.0, 0.2574], ["H", 0.1667, 0.1667, 0.2574], ["H", 0.3333, 0.5, 0.2574], ["H", 0.5, 0.8333, 0.2574], ["H", 0.5, 0.3333, 0.2574], ["H", 0.6667, 0.6667, 0.2574], ["H", 0.8333, 0.0, 0.2574], ["H", 0.6667, 0.1667, 0.2574], ["H", 0.8333, 0.5, 0.2574], ["H", 0.0, 0.8333, 0.2574], ["H", 0.0, 0.3333, 0.2574], ["La", 0.0649, 0.3812, 0.879], ["O", 0.1715, 0.8516, 0.9627], ["La", 0.8098, 0.1139, 0.9434], ["O", 0.3626, 0.311, 0.8418], ["O", 0.0038, 0.5066, 0.6368], ["O", 0.0913, 0.4538, 0.773], ["La", 0.4973, 0.1967, 0.7339], ["O", 0.7275, 0.6327, 0.6957], ["O", 0.5028, 0.7575, 0.8644], ["O", 0.2086, 0.0757, 0.9066], ["O", 0.9653, 0.1335, 0.7447], ["O", 0.0767, 0.325, 0.8331], ["O", 0.9934, 0.6927, 0.909], ["O", 0.162, 0.8886, 0.8464], ["O", 0.4662, 0.9458, 0.7511], ["La", 0.8995, 0.5336, 0.7643], ["O", 0.432, 0.0561, 0.8724], ["O", 0.7968, 0.7782, 0.8458], ["O", 0.0564, 0.9275, 0.6889], ["O", 0.6774, 0.3393, 0.6358], ["Lu", 0.5606, 0.007, 0.7977], ["O", 0.5022, 0.5039, 0.9614], ["O", 0.6697, 0.9165, 0.6919], ["O", 0.9891, 0.024, 0.9648], ["O", 0.3223, 0.8026, 0.9101], ["Lu", 0.8134, 0.7986, 0.7992], ["O", 0.1162, 0.5372, 0.6962], ["La", 0.3002, 0.3127, 0.9317], ["O", 0.665, 0.4622, 0.8314], ["O", 0.1404, 0.2766, 0.6912], ["La", 0.9212, 0.1737, 0.7969], ["O", 0.6378, 0.9931, 0.9107], ["Lu", 0.3349, 0.8179, 0.8624], ["O", 0.3968, 0.5968, 0.7229], ["O", 0.8481, 0.6873, 0.9635], ["O", 0.7004, 0.6979, 0.9058], ["La", 0.2016, 0.9056, 0.7955], ["Lu", 0.144, 0.6745, 0.9382], ["Lu", 0.5047, 0.8852, 0.6609], ["O", 0.1157, 0.7565, 0.7477], ["O", 0.5261, 0.0046, 0.9652], ["Lu", 0.2691, 0.1045, 0.8628], ["O", 0.0002, 0.0078, 0.6339], ["O", 0.5388, 0.355, 0.8981], ["O", 0.6466, 0.8311, 0.6336], ["O", 0.0161, 0.9805, 0.7927], ["O", 0.6151, 0.4105, 0.7585], ["O", 0.2572, 0.1384, 0.7451], ["La", 0.6467, 0.2646, 0.8581], ["O", 0.7193, 0.2386, 0.706], ["O", 0.8299, 0.1583, 0.6349], ["La", 0.5343, 0.5432, 0.8674], ["O", 0.1769, 0.8655, 0.6339], ["O", 0.4672, 0.3614, 0.6992], ["La", 0.8153, 0.8468, 0.6678], ["O", 0.74, 0.2057, 0.7744], ["La", 0.7419, 0.947, 0.8682], ["La", 0.307, 0.5115, 0.673], ["O", 0.317, 0.4864, 0.8984], ["La", 0.2029, 0.1368, 0.6626], ["Lu", 0.4842, 0.3496, 0.8017], ["La", 0.9721, 0.8844, 0.9261], ["La", 0.5035, 0.7338, 0.9268], ["La", 0.9437, 0.6552, 0.855], ["O", 0.795, 0.716, 0.7553], ["La", 0.0868, 0.7166, 0.6718], ["O", 0.3228, 0.6676, 0.9635], ["O", 0.3405, 0.6859, 0.6361], ["La", 0.2057, 0.3408, 0.7416], ["O", 0.686, 0.8632, 0.9637], ["O", 0.7147, 0.1031, 0.8356], ["O", 0.1482, 0.606, 0.8541], ["O", 0.9399, 0.1262, 0.9024], ["O", 0.4918, 0.4936, 0.6367], ["O", 0.3862, 0.4632, 0.781], ["Lu", 0.6297, 0.4605, 0.6651], ["O", 0.6706, 0.3144, 0.9632], ["Lu", 0.5912, 0.5709, 0.7335], ["La", 0.719, 0.0485, 0.734], ["O", 0.9577, 0.6775, 0.8029], ["La", 0.7414, 0.4995, 0.9285], ["Lu", 0.3029, 0.744, 0.7311], ["La", 0.9173, 0.3098, 0.6725], ["O", 0.8243, 0.6625, 0.6365], ["O", 0.3307, 0.8365, 0.6905], ["O", 0.7132, 0.9267, 0.7879], ["O", 0.9868, 0.4913, 0.9626], ["O", 0.1461, 0.3297, 0.964], ["O", 0.497, 0.0269, 0.633], ["La", 0.2517, 0.5452, 0.8107], ["O", 0.1709, 0.3299, 0.6354], ["O", 0.4395, 0.1288, 0.8011], ["La", 0.4171, 0.0479, 0.9268], ["O", 0.8546, 0.4087, 0.8832], ["La", 0.0248, 0.9441, 0.7389], ["O", 0.3432, 0.1652, 0.9641], ["O", 0.3563, 0.8141, 0.8121]]}, "structure_after_r2scan": {"lattice_angstrom": [[9.228, 5.328, 0.0], [-9.228, 5.328, 0.0], [0.0, 0.0, 45.743]], "sites_fractional": [["Si", 0.9994, 0.4985, 0.6015], ["Si", 0.1662, 0.8379, 0.5991], ["Si", 0.9971, 0.9975, 0.5989], ["Si", 0.167, 0.3346, 0.6004], ["Si", 0.3342, 0.6713, 0.6008], ["Si", 0.3348, 0.167, 0.5897], ["Si", 0.4983, 0.5001, 0.6005], ["Si", 0.6636, 0.8308, 0.5985], ["Si", 0.5015, 0.0065, 0.5985], ["Si", 0.6712, 0.3302, 0.6], ["Si", 0.831, 0.6623, 0.5999], ["Si", 0.8311, 0.1627, 0.6001], ["C", 0.1661, 0.6681, 0.5869], ["C", 0.3331, 0.0, 0.5837], ["C", 0.1661, 0.1668, 0.5854], ["C", 0.3333, 0.5021, 0.5867], ["C", 0.4988, 0.8358, 0.5855], ["C", 0.5028, 0.3351, 0.5859], ["C", 0.6647, 0.6636, 0.5857], ["C", 0.8321, 0.9978, 0.5853], ["C", 0.6685, 0.1671, 0.5847], ["C", 0.8343, 0.4986, 0.5859], ["C", 0.9972, 0.8315, 0.5855], ["C", 0.9999, 0.3322, 0.5866], ["Si", 0.166, 0.6663, 0.545], ["Si", 0.3333, 0.9991, 0.5426], ["Si", 0.1657, 0.1666, 0.5432], ["Si", 0.3334, 0.5014, 0.5449], ["Si", 0.4998, 0.8337, 0.5444], ["Si", 0.5016, 0.3346, 0.5434], ["Si", 0.6661, 0.6661, 0.5445], ["Si", 0.8326, 0.9991, 0.5443], ["Si", 0.6679, 0.1669, 0.5441], ["Si", 0.8342, 0.4996, 0.5447], ["Si", 0.9984, 0.8319, 0.5444], ["Si", 0.9999, 0.3337, 0.545], ["C", 0.1667, 0.5, 0.5304], ["C", 0.3333, 0.8333, 0.5304], ["C", 0.1667, 1.0, 0.5304], ["C", 0.3333, 0.3333, 0.5304], ["C", 0.5, 0.6667, 0.5304], ["C", 0.5, 0.1667, 0.5304], ["C", 0.6667, 0.5, 0.5304], ["C", 0.8333, 0.8333, 0.5304], ["C", 0.6667, 1.0, 0.5304], ["C", 0.8333, 0.3333, 0.5304], ["C", 0.0, 0.6667, 0.5304], ["C", 0.0, 0.1667, 0.5304], ["Si", 0.1667, 0.5, 0.489], ["Si", 0.3333, 0.8333, 0.489], ["Si", 0.1667, 1.0, 0.489], ["Si", 0.3333, 0.3333, 0.489], ["Si", 0.5, 0.6667, 0.489], ["Si", 0.5, 0.1667, 0.489], ["Si", 0.6667, 0.5, 0.489], ["Si", 0.8333, 0.8333, 0.489], ["Si", 0.6667, 1.0, 0.489], ["Si", 0.8333, 0.3333, 0.489], ["Si", 0.0, 0.6667, 0.489], ["Si", 0.0, 0.1667, 0.489], ["C", 0.1667, 0.6667, 0.4752], ["C", 0.3333, 0.0, 0.4752], ["C", 0.1667, 0.1667, 0.4752], ["C", 0.3333, 0.5, 0.4752], ["C", 0.5, 0.8333, 0.4752], ["C", 0.5, 0.3333, 0.4752], ["C", 0.6667, 0.6667, 0.4752], ["C", 0.8333, 0.0, 0.4752], ["C", 0.6667, 0.1667, 0.4752], ["C", 0.8333, 0.5, 0.4752], ["C", 0.0, 0.8333, 0.4752], ["C", 0.0, 0.3333, 0.4752], ["Si", 0.1667, 0.6667, 0.434], ["Si", 0.3333, 0.0, 0.434], ["Si", 0.1667, 0.1667, 0.434], ["Si", 0.3333, 0.5, 0.434], ["Si", 0.5, 0.8333, 0.434], ["Si", 0.5, 0.3333, 0.434], ["Si", 0.6667, 0.6667, 0.434], ["Si", 0.8333, 0.0, 0.434], ["Si", 0.6667, 0.1667, 0.434], ["Si", 0.8333, 0.5, 0.434], ["Si", 0.0, 0.8333, 0.434], ["Si", 0.0, 0.3333, 0.434], ["C", 1.0, 0.5, 0.4203], ["C", 0.1667, 0.8333, 0.4203], ["C", 0.0, 0.0, 0.4203], ["C", 0.1667, 0.3333, 0.4203], ["C", 0.3333, 0.6667, 0.4203], ["C", 0.3333, 0.1667, 0.4203], ["C", 0.5, 0.5, 0.4203], ["C", 0.6667, 0.8333, 0.4203], ["C", 0.5, 1.0, 0.4203], ["C", 0.6667, 0.3333, 0.4203], ["C", 0.8333, 0.6667, 0.4203], ["C", 0.8333, 0.1667, 0.4203], ["Si", 1.0, 0.5, 0.3789], ["Si", 0.1667, 0.8333, 0.3789], ["Si", 0.0, 0.0, 0.3789], ["Si", 0.1667, 0.3333, 0.3789], ["Si", 0.3333, 0.6667, 0.3789], ["Si", 0.3333, 0.1667, 0.3789], ["Si", 0.5, 0.5, 0.3789], ["Si", 0.6667, 0.8333, 0.3789], ["Si", 0.5, 1.0, 0.3789], ["Si", 0.6667, 0.3333, 0.3789], ["Si", 0.8333, 0.6667, 0.3789], ["Si", 0.8333, 0.1667, 0.3789], ["C", 0.1667, 0.6667, 0.3651], ["C", 0.3333, 0.0, 0.3651], ["C", 0.1667, 0.1667, 0.3651], ["C", 0.3333, 0.5, 0.3651], ["C", 0.5, 0.8333, 0.3651], ["C", 0.5, 0.3333, 0.3651], ["C", 0.6667, 0.6667, 0.3651], ["C", 0.8333, 0.0, 0.3651], ["C", 0.6667, 0.1667, 0.3651], ["C", 0.8333, 0.5, 0.3651], ["C", 0.0, 0.8333, 0.3651], ["C", 0.0, 0.3333, 0.3651], ["H", 0.1667, 0.6667, 0.3417], ["H", 0.3333, 0.0, 0.3417], ["H", 0.1667, 0.1667, 0.3417], ["H", 0.3333, 0.5, 0.3417], ["H", 0.5, 0.8333, 0.3417], ["H", 0.5, 0.3333, 0.3417], ["H", 0.6667, 0.6667, 0.3417], ["H", 0.8333, 0.0, 0.3417], ["H", 0.6667, 0.1667, 0.3417], ["H", 0.8333, 0.5, 0.3417], ["H", 0.0, 0.8333, 0.3417], ["H", 0.0, 0.3333, 0.3417], ["Si", 0.993, 0.4974, 0.9993], ["Si", 0.1673, 0.8358, 0.9989], ["Si", 0.0031, 0.0054, 0.9993], ["Si", 0.1656, 0.3328, 0.9989], ["Si", 0.329, 0.6635, 0.9993], ["Si", 0.3369, 0.1639, 0.0], ["Si", 0.4994, 0.4992, 0.9977], ["Si", 0.6661, 0.8334, 0.9985], ["Si", 0.5024, 0.9962, 1.0], ["Si", 0.6661, 0.3304, 0.9998], ["Si", 0.8346, 0.6701, 0.9993], ["Si", 0.8335, 0.1674, 0.0101], ["C", 0.1627, 0.6654, 0.0129], ["C", 0.3355, 0.9975, 0.0136], ["C", 0.1695, 0.1682, 0.0133], ["C", 0.3325, 0.4989, 0.0129], ["C", 0.4989, 0.8295, 0.0134], ["C", 0.501, 0.3336, 0.0132], ["C", 0.6662, 0.6673, 0.0125], ["C", 0.8331, 0.9992, 0.014], ["C", 0.6653, 0.1648, 0.0151], ["C", 0.8306, 0.5001, 0.0136], ["C", 0.0016, 0.8371, 0.013], ["C", 0.0007, 0.3351, 0.0142], ["Si", 0.1656, 0.6669, 0.0544], ["Si", 0.3332, 0.9987, 0.0547], ["Si", 0.168, 0.167, 0.0545], ["Si", 0.3338, 0.4996, 0.0542], ["Si", 0.4991, 0.8316, 0.0545], ["Si", 0.5003, 0.3343, 0.0544], ["Si", 0.6656, 0.6661, 0.0541], ["Si", 0.833, 0.9986, 0.0559], ["Si", 0.6654, 0.1663, 0.0563], ["Si", 0.8327, 0.5007, 0.0546], ["Si", 0.001, 0.8342, 0.0544], ["Si", 0.0013, 0.3348, 0.056], ["C", 0.1667, 0.5, 0.0687], ["C", 0.3333, 0.8333, 0.0687], ["C", 0.1667, 1.0, 0.0687], ["C", 0.3333, 0.3333, 0.0687], ["C", 0.5, 0.6667, 0.0687], ["C", 0.5, 0.1667, 0.0687], ["C", 0.6667, 0.5, 0.0687], ["C", 0.8333, 0.8333, 0.0687], ["C", 0.6667, 1.0, 0.0687], ["C", 0.8333, 0.3333, 0.0687], ["C", 0.0, 0.6667, 0.0687], ["C", 0.0, 0.1667, 0.0687], ["Si", 0.1667, 0.5, 0.1101], ["Si", 0.3333, 0.8333, 0.1101], ["Si", 0.1667, 1.0, 0.1101], ["Si", 0.3333, 0.3333, 0.1101], ["Si", 0.5, 0.6667, 0.1101], ["Si", 0.5, 0.1667, 0.1101], ["Si", 0.6667, 0.5, 0.1101], ["Si", 0.8333, 0.8333, 0.1101], ["Si", 0.6667, 1.0, 0.1101], ["Si", 0.8333, 0.3333, 0.1101], ["Si", 0.0, 0.6667, 0.1101], ["Si", 0.0, 0.1667, 0.1101], ["C", 0.1667, 0.6667, 0.1239], ["C", 0.3333, 0.0, 0.1239], ["C", 0.1667, 0.1667, 0.1239], ["C", 0.3333, 0.5, 0.1239], ["C", 0.5, 0.8333, 0.1239], ["C", 0.5, 0.3333, 0.1239], ["C", 0.6667, 0.6667, 0.1239], ["C", 0.8333, 0.0, 0.1239], ["C", 0.6667, 0.1667, 0.1239], ["C", 0.8333, 0.5, 0.1239], ["C", 0.0, 0.8333, 0.1239], ["C", 0.0, 0.3333, 0.1239], ["Si", 0.1667, 0.6667, 0.1651], ["Si", 0.3333, 0.0, 0.1651], ["Si", 0.1667, 0.1667, 0.1651], ["Si", 0.3333, 0.5, 0.1651], ["Si", 0.5, 0.8333, 0.1651], ["Si", 0.5, 0.3333, 0.1651], ["Si", 0.6667, 0.6667, 0.1651], ["Si", 0.8333, 0.0, 0.1651], ["Si", 0.6667, 0.1667, 0.1651], ["Si", 0.8333, 0.5, 0.1651], ["Si", 0.0, 0.8333, 0.1651], ["Si", 0.0, 0.3333, 0.1651], ["C", 1.0, 0.5, 0.1788], ["C", 0.1667, 0.8333, 0.1788], ["C", 0.0, 0.0, 0.1788], ["C", 0.1667, 0.3333, 0.1788], ["C", 0.3333, 0.6667, 0.1788], ["C", 0.3333, 0.1667, 0.1788], ["C", 0.5, 0.5, 0.1788], ["C", 0.6667, 0.8333, 0.1788], ["C", 0.5, 1.0, 0.1788], ["C", 0.6667, 0.3333, 0.1788], ["C", 0.8333, 0.6667, 0.1788], ["C", 0.8333, 0.1667, 0.1788], ["Si", 1.0, 0.5, 0.2202], ["Si", 0.1667, 0.8333, 0.2202], ["Si", 0.0, 0.0, 0.2202], ["Si", 0.1667, 0.3333, 0.2202], ["Si", 0.3333, 0.6667, 0.2202], ["Si", 0.3333, 0.1667, 0.2202], ["Si", 0.5, 0.5, 0.2202], ["Si", 0.6667, 0.8333, 0.2202], ["Si", 0.5, 1.0, 0.2202], ["Si", 0.6667, 0.3333, 0.2202], ["Si", 0.8333, 0.6667, 0.2202], ["Si", 0.8333, 0.1667, 0.2202], ["C", 0.1667, 0.6667, 0.234], ["C", 0.3333, 0.0, 0.234], ["C", 0.1667, 0.1667, 0.234], ["C", 0.3333, 0.5, 0.234], ["C", 0.5, 0.8333, 0.234], ["C", 0.5, 0.3333, 0.234], ["C", 0.6667, 0.6667, 0.234], ["C", 0.8333, 0.0, 0.234], ["C", 0.6667, 0.1667, 0.234], ["C", 0.8333, 0.5, 0.234], ["C", 0.0, 0.8333, 0.234], ["C", 0.0, 0.3333, 0.234], ["H", 0.1667, 0.6667, 0.2574], ["H", 0.3333, 0.0, 0.2574], ["H", 0.1667, 0.1667, 0.2574], ["H", 0.3333, 0.5, 0.2574], ["H", 0.5, 0.8333, 0.2574], ["H", 0.5, 0.3333, 0.2574], ["H", 0.6667, 0.6667, 0.2574], ["H", 0.8333, 0.0, 0.2574], ["H", 0.6667, 0.1667, 0.2574], ["H", 0.8333, 0.5, 0.2574], ["H", 0.0, 0.8333, 0.2574], ["H", 0.0, 0.3333, 0.2574], ["La", 0.0693, 0.3529, 0.8808], ["O", 0.1706, 0.8404, 0.9624], ["La", 0.7922, 0.11, 0.9382], ["O", 0.3794, 0.288, 0.8413], ["O", 0.0024, 0.4977, 0.6373], ["O", 0.107, 0.4183, 0.776], ["La", 0.5276, 0.1819, 0.736], ["O", 0.7526, 0.6211, 0.6957], ["O", 0.4865, 0.718, 0.8625], ["O", 0.2012, 0.0575, 0.9051], ["O", 0.9894, 0.1124, 0.7464], ["O", 0.0974, 0.2956, 0.8354], ["O", 0.9758, 0.6666, 0.9075], ["O", 0.1563, 0.8595, 0.8444], ["O", 0.4898, 0.9254, 0.7518], ["La", 0.9146, 0.4716, 0.7638], ["O", 0.4167, 0.0258, 0.8714], ["O", 0.7844, 0.7368, 0.8433], ["O", 0.0708, 0.9146, 0.6878], ["O", 0.6701, 0.3261, 0.6352], ["Lu", 0.5754, 0.9954, 0.7995], ["O", 0.4958, 0.4959, 0.9618], ["O", 0.7015, 0.9322, 0.6899], ["O", 0.9933, 0.0191, 0.9642], ["O", 0.3079, 0.7719, 0.9092], ["Lu", 0.8188, 0.7741, 0.7968], ["O", 0.1247, 0.5186, 0.6961], ["La", 0.2971, 0.2914, 0.9332], ["O", 0.6867, 0.4232, 0.8381], ["O", 0.1553, 0.2566, 0.6916], ["La", 0.9437, 0.1508, 0.7985], ["O", 0.6183, 0.9815, 0.9074], ["Lu", 0.3236, 0.7872, 0.862], ["O", 0.4127, 0.5794, 0.7227], ["O", 0.8437, 0.6782, 0.9639], ["O", 0.6915, 0.6867, 0.9054], ["La", 0.2111, 0.8788, 0.7936], ["Lu", 0.13, 0.6575, 0.9379], ["Lu", 0.5267, 0.8901, 0.6603], ["O", 0.1336, 0.7325, 0.7473], ["O", 0.5272, 0.0033, 0.965], ["Lu", 0.2589, 0.0782, 0.8612], ["O", 0.0069, 0.0074, 0.6344], ["O", 0.5366, 0.3314, 0.9016], ["O", 0.6523, 0.8214, 0.6339], ["O", 0.0254, 0.9533, 0.7933], ["O", 0.6534, 0.4108, 0.7597], ["O", 0.2759, 0.1129, 0.7425], ["La", 0.6514, 0.2244, 0.8678], ["O", 0.749, 0.2271, 0.7106], ["O", 0.8221, 0.1503, 0.6352], ["La", 0.5356, 0.5111, 0.8689], ["O", 0.1794, 0.8679, 0.6339], ["O", 0.4874, 0.3508, 0.6995], ["La", 0.8294, 0.8357, 0.6676], ["O", 0.764, 0.1915, 0.7751], ["La", 0.7268, 0.9057, 0.8658], ["La", 0.3159, 0.5002, 0.6728], ["O", 0.3157, 0.4588, 0.8984], ["La", 0.2164, 0.1221, 0.6634], ["Lu", 0.5171, 0.3325, 0.8037], ["La", 0.9518, 0.8706, 0.9256], ["La", 0.4946, 0.7116, 0.9274], ["La", 0.9384, 0.6328, 0.8517], ["O", 0.7774, 0.7588, 0.7497], ["La", 0.1093, 0.7038, 0.6706], ["O", 0.3174, 0.6622, 0.9638], ["O", 0.3421, 0.6825, 0.637], ["La", 0.2311, 0.3126, 0.742], ["O", 0.6798, 0.8532, 0.9629], ["O", 0.7205, 0.0911, 0.8381], ["O", 0.134, 0.5693, 0.8542], ["O", 0.9156, 0.0657, 0.9015], ["O", 0.4941, 0.4864, 0.6366], ["O", 0.4105, 0.4404, 0.7826], ["Lu", 0.6402, 0.4564, 0.6641], ["O", 0.6691, 0.308, 0.965], ["Lu", 0.6087, 0.5577, 0.7327], ["La", 0.7373, 0.0038, 0.7376], ["O", 0.9446, 0.6426, 0.7983], ["La", 0.7433, 0.4829, 0.9309], ["Lu", 0.3229, 0.7273, 0.7314], ["La", 0.9259, 0.2858, 0.6748], ["O", 0.8221, 0.6533, 0.6357], ["O", 0.3513, 0.8201, 0.6907], ["O", 0.7278, 0.9153, 0.7947], ["O", 0.9791, 0.484, 0.9639], ["O", 0.1498, 0.3292, 0.9638], ["O", 0.4906, 0.0201, 0.6333], ["La", 0.2732, 0.5167, 0.8131], ["O", 0.174, 0.3239, 0.6357], ["O", 0.4538, 0.1134, 0.7956], ["La", 0.3951, 0.0165, 0.9271], ["O", 0.8454, 0.3226, 0.9004], ["La", 0.0406, 0.9173, 0.738], ["O", 0.3441, 0.1531, 0.9648], ["O", 0.3643, 0.7953, 0.8124]]}, "definitions": "The barrier for holes is the channel's valence edge less the insulator's, and that for electrons is the insulator's conduction edge less the channel's. By our own rule, the glass's valence edge passes over one filled level for every 20 anions, which in oxides usually puts it 0.2 to 0.7 eV under the highest, and with nitrogen can put it further. Its conduction edge passes over up to as many empty levels that are spread over fewer than ten atoms.", "run_times": ["r²SCAN and HSE06 on the channel's crystal (8 atoms): 8 s on 16 vCPUs (Intel Xeon).", "melt, quench and vibrations of the glass with PET-MAD, 6 runs (90 atoms): 1,186 to 3,933 s each on 4 vCPUs (AMD EPYC).", "r²SCAN relaxation of the glass in the DFT code, 6 runs (90 atoms): 345 to 924 s each on 16 vCPUs (AMD EPYC, Intel Xeon).", "levels of the glass in the DFT code, once with HSE06 and twice with dielectric-dependent PBE0, 6 runs (90 atoms): 463 to 1,477 s each on 16 vCPUs (Intel Xeon).", "melt and quench of the insulator on the channel with PET-MAD, 10 runs (265 atoms): 1,082 to 1,375 s each on 16 vCPUs (AMD EPYC).", "r²SCAN relaxation of the stack in the DFT code, 10 runs (361 atoms): 305 to 690 s each on 16 vCPUs (Intel Xeon)."]}